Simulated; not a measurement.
{"formula": "CrRhO4", "space_group": "Cmmm", "property": "magnetocrystalline anisotropy and orbital moments", "method": {"name": "r²SCAN with spin–orbit coupling, by second variation with a local stand-in for r²SCAN's exchange–correlation kernel in the spins' response", "program": "dft", "known_error": "On 20 ferromagnetic metals in our tests, given their measured structures and orders, it had the measured easy direction for 15 and the anisotropy constant within a factor of two for 10, but another order can reverse its sign."}, "notes": ["The finest k-mesh has 5,488 points, with 46 empty bands and a smearing of 0.1 eV.", "An element's sites are numbered as they come in the structure.", "The remaining notes are on the crystal's structure and ground state.", "r²SCAN+U can choose the wrong magnetic order, or give one to a crystal that really has none."], "caution": "The crystal's structure or ground state is in some doubt; see the notes after the results.", "values": {"anisotropy_constant_MJ_per_m3": null}, "structure": {"cell": {"a": 6.296, "b": 6.311, "c": 3.011}, "sites": [["Cr", "2a", 0, 0, 0], ["Rh", "2c", 0.5, 0, 0.5], ["O", "4h", 0.1911, 0, 0.5], ["O", "4i", 0, 0.3003, 0]], "relaxed_in": "r²SCAN+U (U = 1 eV on Cr)", "starting_structure": "a calculated one, made by putting other elements into a structure from the Materials Project or the Crystallography Open Database and relaxing it with the learned potential PET-OMat"}, "ground_state": {"method": "r²SCAN+U", "program": "dft", "energy_above_hull_meV_per_atom": 4, "magnetic_order": "ferrimagnetic"}, "notes_on_the_results": {"notes": ["None of the figures below is given as a value, since it is an oxide or a halide that comes out as a metal, which is often false and then spoils the anisotropy.", "Spin–orbit coupling is added to the collinear state by second variation. In r²SCAN the spin moments within atomic spheres are Cr 1.82, Rh −0.41, O1 −0.14, O2 −0.15 μB. This calculation leaves out the U, so its moments and gap differ from the ground state's. The net spin moment gives μ₀M = 0.21 T. The magnetic atoms are taken to be those of Cr.", "The easiest direction comes out as b. Spins along c cost 0.083 meV per magnetic atom more, and along a, the hardest, 1.131. The barrier between the first two is K = 0.223 MJ/m³, to within about 0.027 from the k-points and their smearing.", "Orbital moments within atomic spheres, in second variation, with the spins along b and then along c, and positive where parallel to the atom's spin: Cr −0.031 and −0.033; Rh 0.002 and 0.025; O1 0.000 and 0.006; O2 0.009 and 0.007 μB.", "The remaining notes are on the crystal's structure and ground state.", "The crystal comes out as a metal with its U, which suits insulators: a U favours moments, and an order of charges or orbitals that would open a gap can be missed.", "The ground state leaves out spin–orbit coupling, which is strong on Rh, and can change or remove the moments, and with them the order and any gap."]}, "run_times": {"this_property": ["r²SCAN single point with force-theorem magnetic anisotropy (6 atoms, 686 k-points, spin-polarised): 45 s on 4 vCPUs (AMD EPYC).", "r²SCAN single point with force-theorem magnetic anisotropy (6 atoms, 686 k-points, 5,488-point k-mesh for the non-self-consistent bands, spin-polarised): 40 s on 16 vCPUs (AMD EPYC).", "pymatgen, Ewald sums of magnetic dipoles: 1 s on 4 vCPUs (AMD EPYC).", "Together these used 14 vCPU-minutes."]}}